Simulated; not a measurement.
{"formula": "NiFe(BO3)2", "space_group": "R-3", "property": "orbital make-up of the electronic states", "method": {"name": "r²SCAN+U (U = 2.4 eV on Ni and 2.5 eV on Fe), with Löwdin's projections of the states", "program": "our DFT code", "known_error": "In our tests on eleven compounds of Cr to Ni, VASP's U, which acts on other orbitals than our DFT code's, gave the d states 1 to 9 points more of the valence edge, in one made the lowest empty state another band's, and moved the d states' centre up by up to 0.4 eV and the anion's p down by up to 0.6 in the five where those were compared, while another choice of orbitals often changes a share by 10 to 60% of itself."}, "notes": ["Our DFT code projects the states on free atoms' orbitals, made orthogonal by Löwdin's method, and our own script averages over energy, so counts and shares are approximate.", "A shell's centre is the mean energy of the middle 80% of its filled states, over all its element's atoms, and its marks are the means around their 10% and 90% points. Its count includes its share of the bonds, so a formally empty shell has one too.", "What a shell has below the lowest energy that is counted, as in the 2s bands of N, O and F, is left out, so its count can be short.", "Energies are from the Fermi level, and states are counted down to −12 eV. A shell may have gaps between its marks, so its centre is a mean and needn't be a level. Weight in a distant band can pull a mark far out, and the centre too.", "The U lowers the filled states of the shell that it acts on and raises the empty ones, so these figures depend on its size.", "Densities of states are of both spins, and are converged to about 5%, except beside narrow peaks and in dips. Those at the Fermi level are averaged over about 0.1 eV, so beside a steep edge they take in its tail.", "The rest of the states lies in shells that aren't named, such as most elements' outer s, or in no orbital, as between the atoms. Most metals' empty p shells aren't projected on, so their neighbours' counts and shares take in part of that weight.", "The remaining notes are on the crystal's structure and ground state.", "r²SCAN+U can choose the wrong magnetic order, or give one to a crystal that really has none."], "caution": "The crystal's structure or ground state is in some doubt; see the notes after the results.", "values": {"filled_shells": {"Ni 3d": {"electrons_per_atom": 8.1, "centre_eV": -3.0, "lower_mark_eV": -5.6, "upper_mark_eV": -1.2}, "Fe 3d": {"electrons_per_atom": 5.6, "centre_eV": -6.28, "lower_mark_eV": -7.9, "upper_mark_eV": -2.5}, "B 2p": {"electrons_per_atom": 1.0, "centre_eV": -5.17, "lower_mark_eV": -7.0, "upper_mark_eV": -2.2}, "O 2p": {"electrons_per_atom": 5.0, "centre_eV": -3.6, "lower_mark_eV": -6.8, "upper_mark_eV": -0.9}}, "states_at_the_fermi_level_per_eV_per_atom": 0.17, "mean_states_per_eV_per_atom_in_ranges_from_the_fermi_level": {"−1.5 to 0 eV": 0.54, "−0.3 to 0 eV": 0.18, "0 to 0.3 eV": 0.21, "0 to 1.5 eV": 0.067}, "shares_at_the_fermi_level_percent": {"O 2p": 75, "Ni 3d": 16, "Fe 3d": 6, "the rest": 2}, "states_at_the_fermi_level_per_eV_per_atom_of_its_element": {"Ni 3d": 0.27, "Fe 3d": 0.11, "B 2p": 0.004, "O 2p": 0.22}}, "structure": {"cell": {"a": 4.598, "c": 14.407}, "sites": [["Ni", "3a", 0, 0, 0], ["Fe", "3b", 0, 0, 0.5], ["B", "6c", 0, 0, 0.2499], ["O", "18f", 0.0031, 0.3001, 0.2495]], "relaxed_in": "r²SCAN+U (U = 2.4 eV on Ni and 2.5 eV on Fe)", "starting_structure": "a calculated one from the Open Quantum Materials Database"}, "ground_state": {"method": "r²SCAN+U", "program": "our DFT code", "energy_above_hull_meV_per_atom": 51, "magnetic_order": "ferromagnetic"}, "notes_on_the_results": {"notes": ["Within 1.5 eV of the Fermi level the density of states, per eV and atom and averaged over about 0.1 eV, is highest (0.90) at −0.75 eV. Within 1.5 eV of the Fermi level it is lowest (0.000) at +1.25 eV.", "The remaining notes are on the crystal's structure and ground state.", "The Fe ions lie on a symmetry axis and, by a rough count from the net moment, may have their d level partly filled, and no run started from a Jahn–Teller distortion that alternates from ion to ion. So r²SCAN+U could have missed a gap that needs such a distortion, or an order of the orbitals or charges.", "The electrons with a U may settle in several states, and this is the lowest that a search found in this cell.", "The crystal comes out as a metal with its U, which suits insulators: a U favours moments, and an order of charges or orbitals that would open a gap can be missed."]}, "run_times": {"this_property": ["Our DFT code, r²SCAN+U single point with density of states (10 atoms, 9×9×9 k-mesh, 17×17×17 k-mesh for the density of states, spin-polarised): 52 s on 16 vCPUs (AMD EPYC)."]}}